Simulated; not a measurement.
{"formula": "Ba3MnPu2O9", "space_group": "P-3m1", "property": "band gap", "method": {"name": "HSE06, without phonons or spin–orbit coupling", "program": "dft", "known_error": "We have no test on such magnets, and in our tests on four magnetic dioxides of actinides HSE06 missed the measured gap by 0.3 eV on average."}, "notes": ["Whether the gap is direct is judged in the zone of the magnetic cell, which is twice as large as the crystal's primitive cell and folds its bands.", "Spin–orbit coupling, which is left out, splits a partly filled f shell, and may change this gap markedly.", "The remaining notes are on the crystal's structure and ground state.", "A partly filled 5f shell has several states in r²SCAN, and a calculation can end in one that is up to 0.1 eV per atom above the lowest, with another gap and another ranking of the magnetic orders.", "r²SCAN puts the filled 5f levels of plutonium too high and the empty ones too low, so the real gap may be much wider than r²SCAN's, as it was by 1.5 to 2 eV in our tests of three dioxides.", "r²SCAN+U can choose the wrong magnetic order, or give one to a crystal that really has none."], "caution": "The crystal's structure or ground state is in some doubt; see the notes after the results.", "structure": {"cell": {"a": 6.018, "c": 7.408}, "sites": [["Ba", "1a", 0, 0, 0], ["Ba", "2d", "1/3", "2/3", 0.3442], ["Mn", "1b", 0, 0, 0.5], ["Pu", "2d", "1/3", "2/3", 0.8236], ["O", "3e", 0.5, 0, 0], ["O", "6i", 0.1667, 0.8333, 0.6647]], "relaxed_in": "r²SCAN+U (U = 1.7 eV on Mn)", "starting_structure": "a calculated one from the Alexandria database"}, "values": {"band_gap_eV": 1.72, "gap_type": "indirect", "least_direct_gap_eV": 1.8, "band_gap_with_spin_orbit_eV": null, "sizes_of_the_largest_moments_within_atomic_spheres_μB": {"Mn": 4.04, "Pu": 3.01}}, "ground_state": {"method": "r²SCAN+U", "program": "dft", "energy_above_hull_meV_per_atom": 28, "band_gap_eV": 0.73, "band_gap_with_spin_orbit_eV": 0.76, "magnetic_order": "antiferromagnetic"}, "notes_on_the_results": {"notes": ["HSE06 with spin–orbit coupling isn't set up here for magnets. The change that the coupling makes in r²SCAN+U would leave a gap of 1.74 eV, but what it does to this partly filled shell there needn't hold in HSE06.", "The remaining notes are on the crystal's structure and ground state.", "The ground state's moments on plutonium are the spins alone, without the orbital moments that spin–orbit coupling brings. The real moments on plutonium, and their order, may be quite different, or they may vanish."]}, "run_times": {"this_property": ["HSE06 single point with band energies, 2 runs (30 atoms, 36 k-points, bands at 4 k-points, spin-polarised): 8.2 min to 2.2 h each on 32 vCPUs.", "PBEsol+U single point, 2 runs (30 atoms, 9 k-points, spin-polarised): 15 to 25 s each on 4 vCPUs (AMD EPYC).", "PBEsol+U search for the lowest filling of the orbitals (30 atoms, 9 k-points, spin-polarised, light settings): 7.8 min on 4 vCPUs (AMD EPYC).", "Together these used 76 vCPU-hours."]}}